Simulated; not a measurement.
{"formula": "Ti8S3", "space_group": "C2/m", "property": "relaxed structure and formation energy", "method": {"name": "r²SCAN", "program": "dft", "known_error": "On compounds other than oxides and halides in our tests, it missed measured formation enthalpies by 0.06 eV per atom and volumes by 1.6% on average. Its competing phases and elements may have used any of our builds. Put on one zero, their energies agreed within 0.13 meV per atom in nine of ten, but about one magnetic run in fifty ended in another state."}, "notes": ["A learned potential took the relaxation's first steps, and DFT finished it. No distortion of lower symmetry was looked for, except any that an order of spins or orbitals brings, so the crystal may be unstable against one.", "The hull is built from a list of measured and predicted phases of these elements, in the same method. Most of those were relaxed by a learned potential and then loosely by DFT, which in a few left the potential's cell as it was.", "In our tests the cohesive energies of 22 transition metals missed by 0.4 eV per atom on average, and a compound carries its elements' errors in proportion.", "The states at the Fermi level are averaged over about 0.1 eV.", "A label such as Ti1 counts that element's sites, in the structure's order.", "The formation energy is relative to ω-Ti (lower in r²SCAN than its usual form) and orthorhombic S₈.", "Our list of phases has no other structure of this formula, so none was compared.", "r²SCAN can give a metal moments that are too large, or that the real one lacks, and can choose the wrong order."], "caution": "Some of these results are doubtful; see the notes after them.", "structure": {"cell": {"a": 24.967, "b": 3.317, "c": 19.18, "beta": 122.84}, "sites": [["Ti", "4i", 0.0092, 0, 0.4119], ["Ti", "4i", 0.0111, 0, 0.9256], ["Ti", "4i", 0.0602, 0, 0.7807], ["Ti", "4i", 0.1527, 0, 0.7017], ["Ti", "4i", 0.1632, 0, 0.3445], ["Ti", "4i", 0.2001, 0, 0.9684], ["Ti", "4i", 0.2345, 0, 0.5405], ["Ti", "4i", 0.2821, 0, 0.8929], ["Ti", "4i", 0.2957, 0, 0.3726], ["Ti", "4i", 0.3042, 0, 0.75], ["Ti", "4i", 0.3291, 0, 0.1618], ["Ti", "4i", 0.3781, 0, 0.5689], ["Ti", "4i", 0.4051, 0, 0.0851], ["Ti", "4i", 0.4213, 0, 0.9288], ["Ti", "4i", 0.4315, 0, 0.4444], ["Ti", "4i", 0.4496, 0, 0.7777], ["S", "4i", 0.0542, 0, 0.3231], ["S", "4i", 0.107, 0, 0.1847], ["S", "4i", 0.1289, 0, 0.5324], ["S", "4i", 0.1302, 0, 0.0284], ["S", "4i", 0.257, 0, 0.2206], ["S", "4i", 0.4277, 0, 0.3092]], "relaxed_in": "r²SCAN", "before_relaxation": {"source": "a measured one from the Crystallography Open Database", "space_group": "C2/m", "cell": {"a": 25.129, "b": 3.327, "c": 19.36, "beta": 123.08}, "sites": [["Ti", "4i", 0.0096, 0, 0.4118], ["Ti", "4i", 0.0105, 0, 0.9265], ["Ti", "4i", 0.059, 0, 0.7813], ["Ti", "4i", 0.1524, 0, 0.7028], ["Ti", "4i", 0.1637, 0, 0.3445], ["Ti", "4i", 0.1999, 0, 0.969], ["Ti", "4i", 0.2342, 0, 0.5413], ["Ti", "4i", 0.282, 0, 0.8932], ["Ti", "4i", 0.2967, 0, 0.371], ["Ti", "4i", 0.3044, 0, 0.7507], ["Ti", "4i", 0.3288, 0, 0.161], ["Ti", "4i", 0.3777, 0, 0.5682], ["Ti", "4i", 0.4057, 0, 0.0846], ["Ti", "4i", 0.4205, 0, 0.9277], ["Ti", "4i", 0.432, 0, 0.4444], ["Ti", "4i", 0.4485, 0, 0.7771], ["S", "4i", 0.0538, 0, 0.3228], ["S", "4i", 0.1067, 0, 0.1845], ["S", "4i", 0.1278, 0, 0.5311], ["S", "4i", 0.129, 0, 0.0284], ["S", "4i", 0.257, 0, 0.2201], ["S", "4i", 0.4281, 0, 0.3079]]}}, "values": {"formation_energy_eV_per_atom": -0.99, "energy_above_hull_meV_per_atom": 9, "cohesive_energy_eV_per_atom": 5.2, "band_gap_eV": 0.0, "states_at_fermi_level_per_eV_per_atom": 0.74, "unenhanced_sommerfeld_coefficient_mJ_per_K2_per_mol_of_atoms": 1.75, "density_g_per_cm3": 4.77, "volume_Å3_per_atom": 15.17, "magnetic_order": "ferrimagnetic", "kind_of_order_is_decided_in_this_method": false, "net_moment_μB_per_formula_unit": 0.07, "dimensions_of_bonding": 3, "is_polar": false, "nearest_neighbours_Å": {"Ti–S": 2.43}, "neighbours": {"Ti1": "4 S (1 at 2.50, 2 at 2.53 and 1 at 2.60 Å) and 10 Ti at 2.85 to 3.39 Å", "Ti2": "2 S at 2.52 and 2.53 Å and 11 Ti at 2.76 to 3.32 Å", "Ti3": "3 S (1 at 2.44 and 2 at 2.53 Å) and 11 Ti at 2.78 to 3.40 Å", "Ti4": "5 S (2 at 2.52, 2 at 2.53 and 1 at 2.97 Å) and 12 Ti (6 at 2.90 to 2.94 and 6 at 3.32 to 3.39 Å)", "Ti5, Ti11 and Ti13": "2 S at 2.49 to 2.59 Å and 12 Ti at 2.75 to 3.34 Å", "Ti6 and Ti7": "1 S at 2.56 Å and 13 Ti at 2.66 to 3.40 Å", "Ti8, Ti10 and Ti14": "4 S at 2.48 to 2.52 Å and 11 Ti at 2.82 to 3.40 Å", "Ti9": "3 S (2 at 2.43 and 1 at 2.52 Å) and 11 Ti at 2.73 to 3.32 Å", "Ti12": "4 S (2 at 2.47 and 2 at 2.49 Å) and 12 Ti at 2.90 to 3.39 Å", "Ti15": "3 S (2 at 2.44 and 1 at 2.54 Å) and 11 Ti (8 at 2.85 to 2.94 and 3 at 3.31 to 3.32 Å)", "Ti16": "4 S (2 at 2.51 and 2 at 2.52 Å) and 12 Ti at 2.90 to 3.39 Å", "S1": "7 Ti at 2.44 to 2.52 Å", "S2, S4 and S5": "8 Ti at 2.48 to 2.59 Å", "S3": "9 Ti (8 at 2.43 to 2.60 and 1 at 2.97 Å)", "S6": "8 Ti at 2.52 to 2.55 Å"}, "lowest_mixture_of_other_formulas": [{"formula": "Ti3S", "space_group": "Cmcm", "share_of_atoms": 0.727, "formation_energy_eV_per_atom": -0.92, "structure_is_from": "Alexandria"}, {"formula": "Ti2S", "space_group": "Pnnm", "share_of_atoms": 0.273, "formation_energy_eV_per_atom": -1.209, "structure_is_from": "the Materials Project"}], "energy_above_that_mixture_meV_per_atom": 9}, "measured": ["Measured at an unlisted temperature: a = 25.129 Å, b = 3.327 Å, c = 19.360 Å and β = 123.08° (Owens and Franzen, Acta Crystallographica B 30, 427, 1974; COD 2106717). The relaxed volume is 1.6% smaller. In the measured cell, the relaxed fractional coordinates put every atom within 0.05 Å of its measured place.", "Measured: volume 15.41 Å³/atom (diffraction)."], "notes_on_the_results": {"notes": ["Through its 1 to 5 S, each Ti shares a face with 0 to 1 Ti, edges with 0 to 12 Ti, and corners with 7 to 19 Ti (Ti–S–Ti 66 to 145°).", "The relaxed crystal is itself among the listed phases, one from the Materials Project, and the Materials Project or the COD lists a sample in its space group.", "The magnetic order is undecided, since the lowest states are too close to rank with confidence."]}, "run_times": {"relaxation_and_ground_state": ["The learned potential PET-MAD, first guess at the structure, which DFT may not use (44 atoms): 12 s on 4 vCPUs (Intel Xeon).", "r²SCAN single point, 20 runs: from 25 s (44 atoms, 80 k-points, light settings) to 8.0 min (88 atoms, 80 k-points, spin-polarised) on 16 vCPUs (AMD EPYC), summing to 63 min.", "r²SCAN relaxation, 2 runs (spin-polarised): 2.8 min (44 atoms, 80 k-points, 6 steps) and 7.1 min (88 atoms, 36 k-points, 5 steps) on 16 vCPUs (AMD EPYC).", "r²SCAN single point, 10 runs (spin-polarised, light settings): from 6.9 min (44 atoms, 80 k-points) to 33 min (88 atoms, 45 k-points) on 16 vCPUs (AMD EPYC), summing to 2.8 h.", "r²SCAN single point with band energies (44 atoms, 160 k-points, bands at 138 k-points, spin-polarised): 4.6 min on 16 vCPUs (AMD EPYC).", "Together these used 65 vCPU-hours."]}}